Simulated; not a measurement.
{"formula": "Tl4SiS4", "space_group": "Cc", "property": "point defect", "of": {"defect": "Br on S's site", "site": ["S", "4a", 0.3523, 0.3484, 0.6271]}, "method": {"name": "r²SCAN+rVV10 supercell at one k-point, searched from several starting structures in PBEsol, corrected for its size, and set against HSE06's band edges", "program": "VASP 6.6.1, with our DFT code for the band edges and the permittivity, and pydefect 0.10.1 for the correction"}, "notes": ["Charges from +3 to −1 were calculated, in a supercell of 54 atoms whose images lie 11.2 Å apart. There, at one mean-value k-point, away from Γ, VASP relaxed 18 defect structures with PBEsol, and then, with r²SCAN+rVV10, the best at each charge that the defect held. A relaxation stops, often at its first step in the second functional, once it is predicted to gain under 4 meV more in the first or 8 meV in the second, and that gain is counted. One that runs out of steps may have up to 50 meV left. The size correction (after Kumagai and Oba) uses a static permittivity of 20 to 35 by axis. Of three sites it is on the one that is lowest at a charge of +1, by 0.04 and 0.09 eV in PBEsol. Its other charges were started only there, and on another site its levels may differ. Of the four sites that S has, only three were calculated.", "Only the nearest neighbours are listed, so longer bonds may be left out. In such a compound of Tl, HSE06's gap may be too wide as well as too narrow, and the levels' depths err with it. The edges' error also passes into the formation energies of charged states, and of those with a shallow or localised carrier.", "The remaining notes are on the crystal's structure and ground state.", "The gap in r²SCAN+rVV10 is typically 20 to 30% too narrow, by our tests.", "With spin–orbit coupling a gap in r²SCAN+rVV10 is usually too narrow, so it needn't be nearer the real one than the gap without."], "values": {"host_band_gap_eV": 2.44, "stable_charges": [1, -1], "transition_levels": [{"charges": "+1/-1", "above_valence_band_eV": 1.81, "below_conduction_band_eV": 0.64}], "formation_energy_with_fermi_level_at_valence_band_top_eV": {"+1": -0.64, "-1": 2.98}, "formation_energy_with_fermi_level_in_mid_gap_eV": 0.58, "growth_for_these_energies": {"favours_the_defect": "most", "chemical_potentials_from_elements_at_0_K_eV": {"Br": -1.83, "S": -1.33}, "in_equilibrium_with": ["elemental Si", "solid TlBr from the Materials Project"]}}, "structure": {"cell": {"a": 12.526, "b": 11.184, "c": 7.513, "beta": 112.79}, "sites": [["Tl", "4a", 0, -0.0022, 0], ["Tl", "4a", 0.0902, 0.2909, 0.4738], ["Tl", "4a", 0.1625, 0.374, 0.9953], ["Tl", "4a", 0.2967, 0.1133, 0.9042], ["Si", "4a", 0.3731, 0.2102, 0.4487], ["S", "4a", 0.2066, 0.1475, 0.2644], ["S", "4a", 0.3523, 0.3484, 0.6271], ["S", "4a", 0.456, 0.2779, 0.2709], ["S", "4a", 0.4693, 0.0641, 0.6211]], "relaxed_in": "r²SCAN+rVV10", "starting_structure": "a calculated one from the Materials Project"}, "ground_state": {"method": "r²SCAN+rVV10", "program": "our DFT code", "energy_above_hull_meV_per_atom": 0, "magnetic_order": "none"}, "notes_on_the_results": {"notes": ["Aligned by the mean electrostatic potential, HSE06's valence-band top lies 0.21 eV below r²SCAN+rVV10's, and its conduction-band bottom 0.12 eV above r²SCAN+rVV10's, whose gap is 2.11 eV with the supercell's settings. These values leave out spin–orbit coupling, which narrows the ground state's gap by 0.27 eV. Unless it is said below, a deep level stays put while those edges move, so its depth changes by that edge's shift.", "The level (+1/−1) takes more than one electron at once (negative U), and there the charge 0 lies 0.32 eV higher with its electron self-trapped (and its self-interaction taken out).", "At a charge of +1, it has 1 Si at 2.40 Å, where S had 1 Si at 2.13 Å. At a charge of −1, it has 6 Tl at 3.04 to 3.52 Å, where S had 1 Si at 2.13 Å and 4 Tl at 2.94 to 3.59 Å (of which 1 Si is now 3.86 Å away), and lies 1.7 Å off the site.", "The following capture's numbers are only for information, and aren't settled, since one of its two states is never stable. At a charge of 0 the defect can capture a hole from the valence-band top, which frees 2.13 eV. The atoms then move, by 15.5 amu^½ Å in mass-weighted distance, and give 1.32 eV to phonons, so the emission peaks at 0.81 eV. Of that relaxation, 0.16 eV is the correction for the cell's size, mostly for the ions' polarisation beyond it. The motion and its forces are only those within the cell. By the forces that set off that motion, the phonons' mean energy is 22 meV, and so the Huang–Rhys factor is 60. That makes the band 0.40 eV wide at half its height in the cold, and 0.63 eV at 300 K. The two states' parabolas cross 0.12 eV up, which is the classical barrier to capture without light. Any error in HSE06's gap passes into these energies. This capture is at the level (+1/0), 2.13 eV above the valence-band top and 0.31 eV below the conduction-band bottom. That isn't among the levels above, since the state at a charge of 0 misses being stable by 0.32 eV where it comes nearest. In that state the electron traps itself. 30% of its orbital is on one Si, with 37% in all on three S and 10% on one Br nearby. The Si's 3 bonds to S, of 2.08 Å, lengthen by 0.04 Å, and its bond to Br, of 2.40 Å, lengthens by 0.92 Å. The Si moves 0.27 Å relative to those neighbours. A bond breaks between one Br and one Si, which part from 2.40 to 3.32 Å.", "With the Fermi level at the valence-band top, the formation energy is 1.49 eV at a charge of 0. By these runs that charge is never stable.", "Br₂ is taken as no richer than at 1000 K and 1 bar, and all else is at 0 K. With the Fermi level less than 0.64 eV above the valence-band top its energy is below zero, so it would form until it had pushed the Fermi level back. The supercell's shape and volume were held, and the strain around this Br reaches its images, so the formation energies may be too high or too low."], "on_the_method": {"known_error": "Twenty donors' levels were 0.15 eV from measured ones on average, but the seven deeper than 0.1 eV were 0.4 off and the worst 1.4; formation energies were 0.5 eV off for Schottky and Frenkel pairs, nearly all in halides, and a like calculation of neutral oxygen vacancies was 0.8 eV off."}}, "run_times": {"this_property": ["Our DFT code, r²SCAN single point (18 atoms, 24 k-points): 22 s on 4 vCPUs (AMD EPYC).", "Our DFT code, r²SCAN single point (18 atoms, 80 k-points): 15 s on 16 vCPUs (AMD EPYC).", "Our DFT code, r²SCAN single point with band energies, 3 runs (18 atoms, 24 k-points): from 13 s (bands at 27 k-points) to 25 s (bands at 68 k-points) on 16 vCPUs (AMD EPYC), summing to 58 s.", "Our DFT code, HSE06 single point with band energies (18 atoms, 3×3×3 k-mesh, bands at 3 k-points): 2.0 min on 16 vCPUs (AMD EPYC).", "Our DFT code, r²SCAN single point with band energies (18 atoms, 36 k-points, bands at 4 k-points): 28 s on 4 vCPUs (Intel Xeon).", "Our DFT code, r²SCAN DFPT Γ-point phonons, permittivity and Born charges with their ground state (18 atoms, 36 k-points, further k-points of its own for the field's response): 93 s on 16 vCPUs (Intel Xeon).", "Our DFT code, r²SCAN DFPT Γ-point phonons with their ground state (18 atoms, 120 k-points): 92 s on 16 vCPUs (AMD EPYC).", "pydefect, finite-size charge corrections, 20 runs: 2 to 4 s each on 4 vCPUs (Intel Xeon), summing to 44 s.", "Its runs, timed or not, include those on the perfect crystal, and any on an element, but not those behind its hull of competing phases."]}}